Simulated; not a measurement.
{"formula": "Mn5Ga2B2", "space_group": "Cmce", "property": "surface energy and work function", "of": {"face": "(0 0 1)", "termination": "half a plane of MnGa2, with B at 0.64 Å beneath it as cut"}, "method": {"name": "r²SCAN on a slab", "program": "dft", "known_error": "In our r²SCAN tests on four faces of Fe and Ni, work functions were 0.25 to 1.0 eV too low, and Fe's mean surface energy matched measurement; other magnets' are untested."}, "notes": ["The slab was started in the crystal's magnetic order, and no other was tried at the face.", "The surface stress is rough: in our test on one face of a metal, it went from 0.8 to 1.9 N/m with the mesh and the thickness.", "The moments are sizes, for each element's outermost atoms, however deep those lie. Each is within a sphere whose radius is about 0.4 of its atom's shortest bond, so a change in that bond at the face changes the value by that alone.", "The cut leaves half of one plane on each side, and a face that ends in a whole plane can have very different values.", "The cut breaks 26.7 Mn–Mn (2.48 to 2.88 Å), 16.0 Mn–B (2.21 to 2.24 Å), 16.0 Mn–Ga (2.58 to 2.66 Å), 5.3 Ga–Ga (2.80 Å) and 2.7 B–B (1.81 Å) bonds per nm², for the two new faces together.", "The slab is bare and stoichiometric. A learned potential (PET-OMat) chose its cut and starting positions, from which r²SCAN relaxed it. A reconstruction may have been missed, and no other thickness was tried.", "The remaining notes are on the crystal's structure and ground state.", "r²SCAN can give a metal moments that are too large, or that the real one lacks, and can choose the wrong order."], "structure": {"cell": {"a": 13.478, "b": 5.558, "c": 5.52}, "sites": [["Mn", "4a", 0, 0, 0], ["Mn", "16g", 0.1073, 0.1759, 0.3193], ["Ga", "8d", 0.2321, 0, 0], ["B", "8f", 0, 0.1141, 0.6164]], "relaxed_in": "r²SCAN", "starting_structure": "a calculated one from the Alexandria database", "slab": {"atoms": 72, "thickness_A": 11.0, "surface_cell": {"a": 5.56, "b": 13.48, "gamma": 90.0}}}, "values": {"surface_energy_J_per_m2": 2.04, "work_function_eV": 4.2, "tensile_surface_stress_averaged_over_directions_N_per_m": 1.2, "outer_atoms_move_out_from_slab_middle_A": {"Mn": 0.24, "Ga": {"least": -0.21, "greatest": -0.09}}, "moment_within_spheres_of_topmost_atoms_μB": {"Mn": 3.92}, "their_moment_within_spheres_in_the_crystal_μB": {"Mn": 1.14}}, "ground_state": {"method": "r²SCAN", "program": "dft", "energy_above_hull_meV_per_atom": 91, "magnetic_order": "antiferromagnetic"}, "notes_on_the_results": {"notes": ["Another cut of this face gives 2.06 J/m², as the mean of its two sides."]}, "run_times": {"this_property": ["The learned potential PET-OMat, first guess at the structure, which DFT may not use (36 atoms): 10 s on 4 vCPUs (AMD EPYC).", "The learned potential PET-OMat, screening and relaxations of candidate slabs, 4 runs: from 68 s (at most 96 atoms, 1 face) to 5.0 min (at most 117 atoms, 5 faces) on 16 vCPUs, summing to 10 min.", "r²SCAN relaxation in a fixed cell (36 atoms, 49 k-points, spin-polarised, cell with vacuum, 5 steps): 53 s on 16 vCPUs (Intel Xeon 6975P-C).", "r²SCAN single point (36 atoms, 100 k-points, spin-polarised, cell with vacuum): 2.9 min on 16 vCPUs (AMD EPYC).", "r²SCAN single point (36 atoms, 500 k-points, spin-polarised): 5 s on one H100 GPU.", "r²SCAN relaxation in a fixed cell, 4 runs (72 atoms, 21 k-points, spin-polarised, cell with vacuum): from 7.8 min to 16 min (both of those: 6 steps) on 16 vCPUs (Intel Xeon), summing to 50 min.", "r²SCAN single point, 6 runs (spin-polarised): from 81 s (36 atoms, 600 k-points) to 21 min (72 atoms, 40 k-points, cell with vacuum) on 16 vCPUs (Intel Xeon), summing to 40 min.", "Together these used 28 vCPU-hours and 5 s of an H100.", "These runs were for 5 cuts of its faces together."]}}